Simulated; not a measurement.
{"formula": "BaAgF4", "space_group": "Cmcm", "property": "plasma frequency and Fermi velocity", "method": {"name": "r²SCAN", "program": "The DFT code and BoltzTraP2 26.3.1", "known_error": "In our tests on 28 metals, its plasma frequencies missed the measured ones by 13% in the median and were mostly too high, most of all in the magnets Fe and FeSn, at 1.7 and 2.6 times the measured."}, "notes": ["BoltzTraP2 interpolated the bands from 484 irreducible k-points. The sums over the Fermi surface are at 300 K, without spin–orbit coupling. The plasma frequency is Drude's, unscreened. All electrons are taken to have one mean free path λ, which isn't calculated. Correlations that make electrons heavier are left out."], "caution": "Some of these results are doubtful; see the notes after them.", "structure": {"cell": {"a": 4.49, "b": 15.529, "c": 5.819}, "sites": [["Ag", "4c", 0, 0.0972, 0.25], ["Ba", "4c", 0, 0.3391, 0.25], ["F", "4a", 0, 0, 0], ["F", "4c", 0, 0.602, 0.25], ["F", "8f", 0, 0.1956, 0.5158]], "relaxed_in": "r²SCAN", "starting_structure": "a calculated one from the Alexandria database"}, "values": {"plasma_frequency_eV": 2.01, "rms_fermi_velocity_1e5_m_per_s": 3.22, "resistivity_times_mean_free_path_1e-16_ohm_m2": 40.1, "lowest_plasma_frequency_eV": 0.07, "highest_plasma_frequency_eV": 2.87, "resistivity_times_mean_free_path_along_best_axis_1e-16_ohm_m2": 21.2, "resistivity_times_mean_free_path_along_worst_axis_1e-16_ohm_m2": null}, "ground_state": {"method": "r²SCAN", "program": "dft", "energy_above_hull_meV_per_atom": 64, "magnetic_order": "none"}, "notes_on_the_results": {"notes": ["The plasma frequency is 2.87 eV along a, 1.95 along c and 0.07 along b, with a root mean square of 2.01. On their own k-mesh, these sums have 0.25 states per eV and atom at the Fermi level.", "The resistivity times λ is 21.2 × 10⁻¹⁶ Ω m² along a, 36.3 along c and 30000 along b, with a harmonic mean of 40.1. A product of over 999 isn't given as a value, since it is only rough, and the k-mesh's noise can make it far too low.", "A plasma frequency under 0.2 eV may be mostly the k-mesh's noise.", "The remaining notes are on the crystal's structure and ground state.", "The crystal lies 64 meV per atom above another structure of this formula, one from OQMD in space group I4/mcm.", "By the formula's charges, there are holes on its Ag or its anions, which r²SCAN may spread too far. So the real crystal may have moments or a gap, as most other salts with such holes do in our calculations."]}, "run_times": {"this_property": ["r²SCAN single point with band energies, 5 runs (12 atoms, 216 k-points): from 12 s (bands at 80 k-points) to 25 s (bands at 320 k-points) on 16 vCPUs (Intel Xeon), summing to 95 s.", "BoltzTraP2, band interpolation and Boltzmann transport, 3 runs (12 atoms, 3 bands): from 3 s (192 irreducible k-points) to 4 s (80 irreducible k-points) on 4 vCPUs (AMD EPYC), summing to 10 s.", "Together these used 26 vCPU-minutes."]}}